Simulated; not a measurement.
{"material": "amorphous SiO₂/largely crystalline HfO₂ with an oxide layer of 50% Al and 50% P", "family": "dipole layers between amorphous silica and largely crystalline hafnia", "design": {"dopant": "P", "codopant": "Al", "share": 50}, "added_cations_1e14_per_cm2": {"Al": 3.63, "P": 3.63}, "method": "Learned potentials made this structure. NEP89 quenched the two films, and PET-MAD relaxed them, and then, with every mass set to 25 u, melted the middle of the stack at 5000 K, held it at 3200 K for 4.5 ps, cooled it to 1400 K in 9 ps and then to 100 K, and relaxed it. r²SCAN at 500 eV (PAW, Γ point, dipole correction) then relaxed it for up to 12 steps, towards 0.12 eV/Å. Atoms tagged 0 stayed where the potentials put them, and those tagged 2 moved as one body. The undoped stacks' and crystalline oxides' values were calculated beforehand in the DFT code, with the same PAW files. A threshold shift is the vacuum step of a blank, which is the same stack with a layer of HfO₂, less this stack's. In trials with P alone, no chain of bonds joined the silica to the hafnia in 3 of 16 cells. The shift of such a cell is that of two separate faces with the oxide between them, and not of a bonded gate stack.", "check_against_measurements": "This method missed its check: for six elements, differences between mean shifts were 0.32 V off, where 0.25 was allowed and predicting no change gives 0.44. That supports a large change's direction, and not its size. The other quantities are unchecked. Measured with Al alone, in other stacks: +40 mV for each 10¹⁴/cm² (Suarez-Segovia et al., IEEE Electron Device Letters), and +0.12 V for 0.56 nm of its oxide (Zheng et al., IEEE Transactions on Electron Devices, 2022). No measured shift was compared for P.", "limits": "There is no silicon channel, gate metal or fixed charge, and the layer was put at the interface by hand. The potentials have no explicit long-range electrostatics. PET-MAD's energies favour large dipoles more than r²SCAN's do, so it probably exaggerates differences between layers. The slab's free faces can set its gap. The melt's height is fixed by an assumed volume for each oxide, which the added thickness mostly repeats.", "note": "This is one small glass. Its step scatters from glass to glass by 0.6 to 1.2 V, depending on the layer, so only the mean of many is a prediction. A state's shares are as the DFT code divides it among the atoms, and another division would give other shares.", "zero_of_the_shifts": "The blank only adds HfO₂ to HfO₂, which should shift nothing, yet its vacuum step lies 0.26 ± 0.05 V from that of the stack with no layer, for an unknown cause. So the zero of these shifts is unsure by about that much, and those from the blank were mostly more negative than the measured ones. This layer's mean shift is negative from the blank and positive from the stack with no layer, so the calculation doesn't show which way it moves a threshold.", "threshold_shift_of_all_cells_V": {"mean": -0.025, "standard_error": 0.11, "cells": 124, "mean_from_the_stack_with_no_layer": 0.246}, "r2SCAN": {"vacuum_step_hafnia_less_silica_eV": -0.217, "slab_gap_eV": 4.14, "highest_filled_state_shares": {"O": 0.95, "Si": 0.0, "Hf": 0.05, "Al": 0.0, "P": 0.0}, "lowest_empty_state_shares": {"O": 0.63, "Si": 0.2, "Hf": 0.15, "Al": 0.01, "P": 0.0}, "threshold_shift_V": -0.734, "largest_force_left_eV_per_angstrom": 0.113, "dopants": {"Al": {"effective_coordination_number": 4.09, "oxygen_bond_angstrom": 1.795, "share_of_its_oxygens_on_Si": 0.06, "share_of_its_oxygens_on_Hf": 0.71}, "P": {"effective_coordination_number": 3.97, "oxygen_bond_angstrom": 1.545, "share_of_its_oxygens_on_Si": 0.0, "share_of_its_oxygens_on_Hf": 0.75}}, "Si_O_Si_bridges": 47, "oxygens_on_one_Si": 2, "O_O_bonds": 0}, "structure_from_the_learned_potentials": {"cell_angstrom": [10.5, 10.5, 29.0], "elements": "O O O O Si O O Si O O O Si O O Si O O Si O O O O O O O O O O Si O Si O Si O O Si O Si O O O O Si O Si O O Si O O Si Si Si O O Si O O O O O Si Si O Si Si O Si Si Si O O O O O O O O O O Hf Hf Hf Hf Hf O Hf O O Hf Hf O O O O O O O O Hf O O O Hf Hf O Hf O O Hf Hf O Hf O O Hf O O O O O O Hf O O Hf Hf Hf O O Hf Hf Hf O Hf O O O O O O O O O O O Al P O O Al P O O O P O O O O Al O O P O O Al O", "tags": "010000101011000010001100101101100111011101101010101010001111111000110110212121212221211122121222221122121221111222212111122112112111222211111221111111111111111111111111", "positions_angstrom": [[1.927, 1.31, 7.47], [8.68, 8.492, 15.437], [3.949, 4.829, 5.699], [0.362, 1.265, 5.349], [1.901, 1.433, 5.837], [4.692, 8.739, 5.215], [6.727, 5.968, 12.516], [2.369, 4.428, 5.829], [1.11, 1.21, 12.144], [0.579, 6.617, 7.273], [0.916, 6.392, 11.598], [5.669, 5.222, 11.571], [9.398, 4.539, 7.05], [5.057, 4.369, 7.9], [8.849, 8.543, 5.895], [2.846, 0.21, 5.323], [0.911, 9.029, 12.113], [0.757, 1.27, 8.587], [10.086, 7.746, 5.174], [2.122, 8.178, 5.694], [9.287, 10.411, 12.168], [8.958, 5.508, 11.268], [7.41, 8.107, 5.262], [7.438, 3.297, 8.275], [5.244, 2.628, 9.831], [5.612, 6.641, 6.509], [4.925, 7.858, 9.315], [2.573, 7.991, 10.414], [5.364, 5.053, 6.469], [0.479, 3.83, 11.745], [4.468, 2.614, 11.268], [6.166, 9.104, 7.333], [8.04, 3.655, 6.798], [2.895, 2.924, 11.193], [0.179, 5.011, 9.383], [9.769, 8.991, 8.811], [9.86, 1.13, 7.782], [0.304, 10.423, 12.75], [4.61, 1.098, 11.865], [0.835, 2.27, 9.776], [2.357, 2.89, 5.276], [8.548, 9.668, 9.66], [8.221, 6.554, 12.262], [6.804, 4.389, 5.988], [1.333, 2.544, 11.296], [1.598, 4.3, 7.285], [4.692, 8.835, 11.817], [5.981, 8.136, 6.025], [6.848, 10.342, 11.52], [1.528, 5.65, 5.074], [5.307, 10.324, 11.178], [9.491, 1.085, 6.195], [6.065, 3.782, 9.024], [8.904, 10.156, 5.743], [3.611, 9.394, 7.521], [0.962, 7.053, 5.756], [5.136, 3.802, 12.156], [10.429, 7.856, 9.791], [8.091, 8.026, 11.61], [0.576, 10.073, 8.944], [6.357, 4.941, 10.124], [8.249, 9.589, 11.254], [4.105, 7.653, 10.68], [8.875, 8.168, 7.469], [4.966, 9.235, 8.412], [0.256, 5.11, 7.788], [4.398, 6.24, 11.363], [0.01, 5.185, 10.985], [3.306, 9.262, 5.922], [1.052, 7.887, 10.978], [5.033, 10.35, 9.583], [8.444, 2.309, 5.975], [2.569, 6.583, 23.864], [2.032, 0.555, 19.244], [2.565, 1.334, 23.866], [2.717, 8.383, 20.249], [6.067, 9.023, 23.922], [0.662, 3.287, 19.189], [4.314, 1.373, 21.912], [7.215, 0.795, 18.03], [9.568, 5.212, 22.392], [4.318, 2.627, 23.496], [0.818, 7.875, 23.494], [2.41, 4.186, 17.877], [7.816, 7.876, 23.494], [6.558, 9.337, 16.48], [1.12, 6.825, 19.777], [6.635, 0.2, 20.179], [7.816, 1.376, 21.911], [0.818, 2.625, 23.495], [0.27, 1.418, 19.727], [2.568, 9.024, 23.926], [9.694, 10.285, 20.255], [0.819, 4.097, 22.106], [0.813, 1.375, 21.91], [2.568, 3.775, 23.924], [9.566, 6.58, 23.864], [7.815, 6.626, 21.909], [9.05, 6.66, 13.609], [2.502, 9.06, 18.313], [6.066, 6.582, 23.864], [9.568, 3.771, 23.917], [2.542, 5.508, 20.335], [2.57, 10.462, 22.397], [10.062, 6.878, 15.233], [6.067, 1.334, 23.866], [6.067, 5.212, 22.393], [9.179, 6.043, 16.816], [5.951, 5.469, 20.204], [7.53, 6.805, 19.831], [4.393, 6.317, 16.364], [7.817, 9.349, 22.106], [6.067, 10.462, 22.396], [9.568, 9.02, 23.917], [6.068, 3.774, 23.921], [5.679, 4.106, 18.586], [4.315, 6.624, 21.907], [0.496, 8.466, 18.584], [4.098, 5.257, 18.456], [2.07, 2.113, 16.966], [2.887, 5.007, 16.219], [4.317, 4.097, 22.107], [4.317, 7.874, 23.494], [5.994, 8.106, 20.194], [5.255, 7.499, 18.002], [7.818, 2.627, 23.495], [6.135, 9.405, 18.486], [9.687, 4.543, 18.467], [4.317, 9.347, 22.107], [2.677, 7.099, 18.321], [0.492, 1.173, 16.055], [4.225, 6.876, 19.79], [9.569, 10.462, 22.394], [0.821, 9.348, 22.108], [2.568, 5.212, 22.394], [7.817, 4.098, 22.105], [3.993, 2.841, 18.456], [8.123, 8.449, 18.709], [8.188, 4.132, 15.318], [10.159, 0.443, 17.737], [3.273, 9.336, 14.154], [9.568, 1.33, 23.867], [0.816, 6.623, 21.91], [1.901, 10.047, 16.305], [10.029, 3.3, 16.809], [9.55, 5.889, 20.089], [7.494, 5.39, 16.453], [7.311, 1.434, 19.431], [6.776, 6.916, 15.809], [10.022, 2.426, 14.626], [9.565, 9.486, 18.676], [7.149, 8.392, 15.458], [0.081, 4.89, 14.896], [0.409, 0.028, 14.343], [6.434, 8.729, 14.113], [9.672, 3.737, 15.327], [7.62, 5.061, 18.368], [5.827, 4.73, 16.633], [3.395, 8.284, 16.395], [1.298, 7.933, 15.035], [3.257, 1.319, 18.155], [4.4, 6.826, 14.447], [0.832, 5.554, 18.162], [2.439, 8.904, 15.368], [6.376, 2.609, 19.699], [4.236, 10.318, 18.174], [4.742, 8.326, 13.714], [8.736, 2.116, 19.52]]}, "structure_after_r2SCAN": {"cell_angstrom": [10.5, 10.5, 29.0], "elements": "O O O O Si O O Si O O O Si O O Si O O Si O O O O O O O O O O Si O Si O Si O O Si O Si O O O O Si O Si O O Si O O Si Si Si O O Si O O O O O Si Si O Si Si O Si Si Si O O O O O O O O O O Hf Hf Hf Hf Hf O Hf O O Hf Hf O O O O O O O O Hf O O O Hf Hf O Hf O O Hf Hf O Hf O O Hf O O O O O O Hf O O Hf Hf Hf O O Hf Hf Hf O Hf O O O O O O O O O O O Al P O O Al P O O O P O O O O Al O O P O O Al O", "tags": "010000101011000010001100101101100111011101101010101010001111111000110110212121212221211122121222221122121221111222212111122112112111222211111221111111111111111111111111", "positions_angstrom": [[1.927, 1.31, 7.47], [8.694, 8.48, 15.368], [3.949, 4.829, 5.699], [0.362, 1.265, 5.349], [1.901, 1.433, 5.837], [4.692, 8.739, 5.215], [6.729, 5.972, 12.493], [2.369, 4.428, 5.829], [1.102, 1.204, 12.107], [0.579, 6.617, 7.273], [0.919, 6.392, 11.572], [5.665, 5.221, 11.566], [9.398, 4.539, 7.05], [5.057, 4.369, 7.9], [8.849, 8.543, 5.895], [2.846, 0.21, 5.323], [0.92, 9.038, 12.057], [0.757, 1.27, 8.587], [10.086, 7.746, 5.174], [2.122, 8.178, 5.694], [9.282, 10.403, 12.116], [8.952, 5.508, 11.232], [7.41, 8.107, 5.262], [7.438, 3.297, 8.275], [5.238, 2.626, 9.825], [5.612, 6.641, 6.509], [4.932, 7.853, 9.292], [2.576, 7.969, 10.37], [5.364, 5.053, 6.469], [0.469, 3.827, 11.72], [4.469, 2.615, 11.27], [6.166, 9.104, 7.333], [8.04, 3.655, 6.798], [2.898, 2.924, 11.189], [0.187, 5.007, 9.374], [9.766, 8.995, 8.806], [9.86, 1.13, 7.782], [0.295, 10.416, 12.709], [4.61, 1.098, 11.855], [0.855, 2.279, 9.757], [2.357, 2.89, 5.276], [8.542, 9.686, 9.62], [8.216, 6.563, 12.22], [6.804, 4.389, 5.988], [1.336, 2.547, 11.287], [1.598, 4.3, 7.285], [4.689, 8.835, 11.769], [5.981, 8.136, 6.025], [6.84, 10.347, 11.482], [1.528, 5.65, 5.074], [5.298, 10.326, 11.16], [9.491, 1.085, 6.195], [6.064, 3.778, 9.027], [8.904, 10.156, 5.743], [3.611, 9.394, 7.521], [0.962, 7.053, 5.756], [5.144, 3.8, 12.152], [10.432, 7.853, 9.763], [8.072, 8.021, 11.536], [0.579, 10.07, 8.925], [6.354, 4.937, 10.117], [8.236, 9.59, 11.214], [4.106, 7.647, 10.656], [8.875, 8.168, 7.469], [4.966, 9.235, 8.412], [0.256, 5.11, 7.788], [4.395, 6.23, 11.325], [0.005, 5.188, 10.976], [3.306, 9.262, 5.922], [1.058, 7.882, 10.947], [5.021, 10.363, 9.562], [8.444, 2.309, 5.975], [2.562, 6.566, 23.76], [2.037, 0.557, 19.144], [2.558, 1.317, 23.762], [2.716, 8.363, 20.147], [6.06, 9.006, 23.818], [0.656, 3.266, 19.065], [4.307, 1.356, 21.808], [7.229, 0.786, 17.935], [9.56, 5.195, 22.288], [4.31, 2.609, 23.392], [0.811, 7.858, 23.39], [2.416, 4.178, 17.808], [7.809, 7.859, 23.39], [6.561, 9.325, 16.388], [1.115, 6.816, 19.673], [6.631, 0.185, 20.077], [7.809, 1.359, 21.807], [0.81, 2.608, 23.391], [0.281, 1.409, 19.655], [2.56, 9.007, 23.822], [9.692, 10.274, 20.142], [0.811, 4.08, 22.002], [0.806, 1.358, 21.806], [2.56, 3.758, 23.82], [9.558, 6.563, 23.76], [7.807, 6.608, 21.805], [9.072, 6.689, 13.541], [2.506, 9.056, 18.224], [6.058, 6.565, 23.76], [9.56, 3.754, 23.813], [2.53, 5.483, 20.219], [2.562, 10.445, 22.293], [10.084, 6.872, 15.173], [6.06, 1.316, 23.762], [6.06, 5.195, 22.289], [9.178, 6.016, 16.709], [5.958, 5.454, 20.098], [7.524, 6.796, 19.731], [4.389, 6.293, 16.29], [7.809, 9.332, 22.002], [6.06, 10.445, 22.292], [9.56, 9.003, 23.813], [6.06, 3.757, 23.817], [5.683, 4.091, 18.494], [4.308, 6.606, 21.803], [0.501, 8.466, 18.477], [4.106, 5.248, 18.359], [2.081, 2.106, 16.871], [2.882, 4.99, 16.137], [4.31, 4.08, 22.003], [4.309, 7.857, 23.39], [6.002, 8.093, 20.103], [5.273, 7.486, 17.913], [7.81, 2.609, 23.391], [6.138, 9.398, 18.396], [9.685, 4.535, 18.362], [4.31, 9.33, 22.003], [2.681, 7.093, 18.215], [0.49, 1.19, 15.979], [4.224, 6.866, 19.698], [9.561, 10.445, 22.29], [0.814, 9.331, 22.004], [2.56, 5.194, 22.29], [7.809, 4.081, 22.001], [4.007, 2.827, 18.347], [8.134, 8.438, 18.615], [8.188, 4.113, 15.203], [10.158, 0.43, 17.626], [3.288, 9.341, 14.074], [9.56, 1.313, 23.763], [0.809, 6.606, 21.806], [1.927, 10.071, 16.212], [10.039, 3.284, 16.688], [9.549, 5.882, 19.973], [7.49, 5.365, 16.35], [7.321, 1.418, 19.34], [6.792, 6.9, 15.716], [10.028, 2.422, 14.501], [9.566, 9.479, 18.569], [7.164, 8.375, 15.383], [0.07, 4.885, 14.771], [0.388, 0.0, 14.292], [6.452, 8.716, 14.034], [9.672, 3.726, 15.208], [7.623, 5.029, 18.254], [5.823, 4.715, 16.535], [3.415, 8.29, 16.304], [1.314, 7.94, 14.976], [3.264, 1.309, 18.055], [4.396, 6.819, 14.368], [0.829, 5.546, 18.05], [2.452, 8.918, 15.292], [6.386, 2.592, 19.597], [4.242, 10.312, 18.086], [4.755, 8.33, 13.679], [8.745, 2.101, 19.426]]}, "run_times": ["melt and quench of 2 cells with the learned potential PET-MAD, 64 runs (168 atoms): 2,604 to 7,128 s each on 4 vCPUs (AMD EPYC, Intel Xeon).", "r²SCAN relaxation, 127 runs (168 atoms): 114 to 1,436 s each on 16 vCPUs (AMD EPYC, Intel Xeon).", "HSE06 single point, 4 runs (168 atoms): 409 to 771 s each on 16 vCPUs (AMD EPYC, Intel Xeon)."]}